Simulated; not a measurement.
{"formula": "Mg14NiFeO16", "space_group": "Pmmm", "property": "relaxed structure and formation energy", "method": {"name": "r²SCAN+U (U = 2.4 eV on Ni and 2.5 eV on Fe)", "program": "dft", "known_error": "On oxides and halides with a U in our tests, it missed measured formation enthalpies by 0.03 eV per atom and volumes by 1% on average. Its competing phases and elements may have used any of our builds. Put on one zero, their energies agreed within 0.13 meV per atom in nine of ten, but about one magnetic run in fifty ended in another state."}, "notes": ["A learned potential took the relaxation's first steps, and DFT finished it. No distortion of lower symmetry was looked for, except any that an order of spins or orbitals brings, so the crystal may be unstable against one.", "The hull is built from a list of measured and predicted phases of these elements, in the same method. Most of those were relaxed by a learned potential and then loosely by DFT, which in a few left the potential's cell as it was.", "The energies of the metals with a U, and of O₂, F₂ and Cl₂, each have a shift that is fitted to measured formation enthalpies.", "A label such as Mg1 counts that element's sites, in the structure's order.", "The formation energy is relative to hcp Mg, Ni's fitted energy, Fe's fitted energy and O₂'s fitted energy.", "The relaxed crystal is itself among the listed phases, one from the Materials Project.", "In our tests on oxides, the gap in r²SCAN with a U missed measured ones by 0.5 eV on average, and was about as often too wide as too narrow.", "r²SCAN+U can choose the wrong magnetic order, or give one to a crystal that really has none."], "caution": "Some of these results are doubtful; see the notes after them.", "values": {"formation_energy_eV_per_atom": -2.833, "energy_above_hull_meV_per_atom": 9, "band_gap_eV": 2.92, "density_g_per_cm3": 3.95, "volume_Å3_per_atom": 9.34, "magnetic_order": "antiferromagnetic", "kind_of_order_is_decided_in_this_method": true, "net_moment_μB_per_formula_unit": 0.0, "dimensions_of_bonding": 3, "is_polar": false, "nearest_neighbours_Å": {"Mg–O": 2.06, "Ni–O": 2.07, "Fe–O": 2.1}, "neighbours": {"Mg1, Mg2, Mg3, Mg4, Mg5, Mg6 and Mg7": "6 O at 2.06 to 2.14 Å [MgO₆ octahedron]", "Ni": "6 O (2 at 2.07, 2 at 2.10 and 2 at 2.12 Å) [NiO₆ octahedron]", "Fe": "6 O (2 at 2.10, 2 at 2.15 and 2 at 2.16 Å) [FeO₆ octahedron]", "O1, O3, O5 and O9": "6 Mg at 2.09 to 2.12 Å", "O2": "4 Mg (2 at 2.08 and 2 at 2.10 Å) and 2 Ni at 2.10 Å", "O4": "2 Fe at 2.10 Å and 4 Mg (2 at 2.13 and 2 at 2.14 Å)", "O6": "1 Ni at 2.07 Å, 4 Mg at 2.10 Å and 1 Fe at 2.15 Å", "O7": "5 Mg (3 at 2.10 and 2 at 2.11 Å) and 1 Ni at 2.12 Å", "O8": "5 Mg (1 at 2.06, 2 at 2.10 and 2 at 2.12 Å) and 1 Fe at 2.16 Å"}, "shortest_distances_of_other_pairs_Å": {"Mg–Ni": 2.95, "Mg–Mg": 2.96, "Mg–Fe": 2.98}, "lowest_mixture_of_other_formulas": [{"formula": "MgO", "space_group": "Fm-3m", "share_of_atoms": 0.75, "formation_energy_eV_per_atom": -3.047, "structure_is_from": "the Materials Project"}, {"formula": "Mg3NiO4", "space_group": "Pm-3m", "share_of_atoms": 0.125, "formation_energy_eV_per_atom": -2.607, "structure_is_from": "the Materials Project"}, {"formula": "MgFe2O4", "space_group": "P4_122", "share_of_atoms": 0.109, "formation_energy_eV_per_atom": -2.111, "structure_is_from": "the Materials Project"}, {"formula": "Ni", "share_of_atoms": 0.016}], "energy_above_that_mixture_meV_per_atom": 9}, "structure": {"cell": {"a": 4.197, "b": 8.441, "c": 8.437}, "sites": [["Mg", "1a", 0, 0, 0], ["Mg", "1e", 0, 0.5, 0], ["Mg", "2o", 0.5, 0.2494, 0], ["Mg", "2p", 0.5, 0.2463, 0.5], ["Mg", "2s", 0.5, 0, 0.2509], ["Mg", "2t", 0.5, 0.5, 0.2477], ["Mg", "4u", 0, 0.2495, 0.2508], ["Ni", "1c", 0, 0, 0.5], ["Fe", "1g", 0, 0.5, 0.5], ["O", "1b", 0.5, 0, 0], ["O", "1d", 0.5, 0, 0.5], ["O", "1f", 0.5, 0.5, 0], ["O", "1h", 0.5, 0.5, 0.5], ["O", "2m", 0, 0.2491, 0], ["O", "2n", 0, 0.2452, 0.5], ["O", "2q", 0, 0, 0.2484], ["O", "2r", 0, 0.5, 0.2443], ["O", "4v", 0.5, 0.2502, 0.251]], "relaxed_in": "r²SCAN+U (U = 2.4 eV on Ni and 2.5 eV on Fe)", "before_relaxation": {"source": "a calculated one from the Materials Project", "space_group": "Pmmm", "cell": {"a": 4.272, "b": 8.504, "c": 8.538}, "sites": [["Mg", "1a", 0, 0, 0], ["Mg", "1e", 0, 0.5, 0], ["Mg", "2o", 0.5, 0.2502, 0], ["Mg", "2p", 0.5, 0.2487, 0.5], ["Mg", "2s", 0.5, 0, 0.2509], ["Mg", "2t", 0.5, 0.5, 0.2506], ["Mg", "4u", 0, 0.2495, 0.2493], ["Ni", "1c", 0, 0, 0.5], ["Fe", "1g", 0, 0.5, 0.5], ["O", "1b", 0.5, 0, 0], ["O", "1d", 0.5, 0, 0.5], ["O", "1f", 0.5, 0.5, 0], ["O", "1h", 0.5, 0.5, 0.5], ["O", "2m", 0, 0.2488, 0], ["O", "2n", 0, 0.2486, 0.5], ["O", "2q", 0, 0, 0.2497], ["O", "2r", 0, 0.5, 0.2437], ["O", "4v", 0.5, 0.2495, 0.2511]]}}, "notes_on_the_results": {"notes": ["Through its 6 O, each Mg shares edges with 8 to 12 Mg, 0 to 2 Ni and 0 to 2 Fe, and corners with 4 to 6 Mg (Mg–O–Mg 177 to 180°), 0 to 2 Ni and 0 to 2 Fe. Through its 6 O, Ni shares edges with 12 Mg, and corners with 2 Mg, 2 Ni (Ni–O–Ni 180°) and 2 Fe. Through its 6 O, Fe shares edges with 12 Mg, and corners with 2 Mg, 2 Ni and 2 Fe (Fe–O–Fe 180°).", "Another structure of this formula, one from the Materials Project in space group P4/mmm, lies 1 meV per atom above the crystal, which counts as a tie, and has nearly the same volume.", "The lowest calculated mixture of competing phases rests on the fitted energy of Ni, with which that metal's compounds are usually off by 0.1 eV for each of its atoms, and seldom by over 0.3. Alloys and other metal-rich compounds of Ni are left out in r²SCAN+U, and one of them might lower the mixture.", "Occupations of the d shells' natural orbitals, out of 1 for each spin, with U = 2.5 eV on Fe and 2.4 eV on Ni: Ni, majority 1.00 × 4, 0.99 and minority 1.00 × 3, 0.18, 0.15; Fe, majority 1.00 × 3, 0.99 × 2 and minority 0.99, 0.15, 0.10, 0.04 × 2.", "The electrons with a U may settle in several states, and this is the lowest that a search found in this cell.", "Whether the band gap is direct is left open, since the calculated cell, of 64 atoms, is nearly 32 copies of a smaller one, whose bands it folds together."]}, "run_times": {"relaxation_and_ground_state": ["The learned potential PET-OMat, first guess at the structure, which DFT may not use (32 atoms): 10 s on 4 vCPUs (AMD EPYC).", "r²SCAN+U single point, 5 runs (32 atoms, 32 k-points): from 18 s (light settings) to 72 s (spin-polarised, light settings) on 4 vCPUs (AMD EPYC), summing to 4.0 min.", "r²SCAN+U single point, 18 runs (spin-polarised): from 16 s (64 atoms, 3×3×3 k-mesh, light settings) to 95 s (64 atoms, 90 k-points) on 16 vCPUs (AMD EPYC), summing to 13 min.", "r²SCAN+U search for the lowest filling of the orbitals, 2 runs (spin-polarised, light settings): 7.1 min (32 atoms, 8 k-points) and 7.6 min (64 atoms, 6 k-points) on 4 vCPUs (AMD EPYC).", "r²SCAN+U relaxation, 3 runs (spin-polarised): from 37 s (32 atoms, 32 k-points, 7 steps) to 59 s (64 atoms, 3×3×3 k-mesh, 4 steps) on 16 vCPUs (AMD EPYC), summing to 2.5 min.", "r²SCAN+U single point (32 atoms, 32 k-points, spin-polarised): 78 s on 4 vCPUs (AMD EPYC).", "r²SCAN+U single point with band energies, 2 runs (64 atoms, 90 k-points, spin-polarised): 73 s (bands at 24 k-points) and 97 s (bands at 50 k-points) on 16 vCPUs (AMD EPYC).", "Together these used 6.1 vCPU-hours."]}}